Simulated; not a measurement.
{"formula": "C12H12F5NO4Ti", "space_group": "P-1", "property": "electric field gradients and quadrupole couplings", "method": {"name": "r²SCAN+rVV10", "program": "dft", "known_error": "In our tests on 74 crystals, 83 quadrupole couplings of various elements lay typically 10% from the measured ones, and within 25% four times in five, though small ones can be far off."}, "notes": ["The gradients are for atoms at rest. Vzz is the tensor's principal value of largest size. A coupling is the size of eQVzz/h, for the isotope's tabulated quadrupole moment Q (Stone, IAEA, INDC(NDS)-0833, 2021). A site's number counts its element's sites in the structure's order.", "Our tests had no ²H, and no ¹⁴N in a molecule. Where water or a CH₃, NH₃ or NH₄ group turns, a measured coupling is an average, and can be far smaller.", "The remaining notes are on the crystal's structure and ground state.", "In a crystal of molecules, the gap in r²SCAN+rVV10 was typically 35 to 45% narrower than by G₀W₀ in our tests."], "structure": {"cell": {"a": 7.037, "b": 6.953, "c": 13.775, "alpha": 103.59, "beta": 93.73, "gamma": 100.2}, "sites": [["N", "2i", 0.2253, 0.1121, 0.3425], ["H", "2i", 0.0306, 0.3096, 0.3604], ["H", "2i", 0.0574, 0.9173, 0.6081], ["H", "2i", 0.049, -0.0001, 0.2013], ["H", "2i", 0.0569, 0.3897, 0.5414], ["H", "2i", 0.092, 0.3634, 0.2219], ["H", "2i", 0.1762, 0.1905, 0.5477], ["H", "2i", 0.1636, 0.7912, 0.3187], ["H", "2i", 0.2266, 0.9332, 0.4454], ["H", "2i", 0.2638, 0.2949, 0.1396], ["H", "2i", 0.3016, 0.009, 0.1993], ["H", "2i", 0.4855, 0.183, 0.5945], ["H", "2i", 0.4967, 0.1337, 0.7145], ["Ti", "2i", 0.4918, 0.6491, 0.6128], ["C", "2i", 0.0734, 0.1978, 0.3964], ["C", "2i", 0.1555, 0.2993, 0.5039], ["C", "2i", 0.193, 0.0893, 0.2334], ["C", "2i", 0.2239, 0.3001, 0.2155], ["C", "2i", 0.2109, 0.4326, 0.9184], ["C", "2i", 0.2217, 0.4252, 0.8175], ["C", "2i", 0.2441, 0.6174, 0.9887], ["C", "2i", 0.2584, 0.9252, 0.3683], ["C", "2i", 0.2642, 0.5995, 0.7819], ["C", "2i", 0.2856, 0.793, 0.9564], ["C", "2i", 0.2977, 0.7833, 0.8556], ["C", "2i", 0.4718, 0.9196, 0.3628], ["O", "2i", 0.2639, 0.5913, 0.686], ["O", "2i", 0.3386, 0.4239, 0.5022], ["O", "2i", 0.3728, 0.4252, 0.2874], ["O", "2i", 0.4226, 0.8823, 0.5949], ["F", "2i", 0.164, 0.2627, 0.9485], ["F", "2i", 0.1857, 0.2448, 0.7507], ["F", "2i", 0.2334, 0.627, 0.0864], ["F", "2i", 0.3125, 0.9717, 0.0232], ["F", "2i", 0.34, 0.9558, 0.8269]], "relaxed_in": "r²SCAN+rVV10", "starting_structure": "a measured one from the Crystallography Open Database"}, "values": {"sites": {"N": {"Vzz_1e21_V_per_m2": -7.9, "asymmetry": 0.0, "Vzz_axis": "at 74° to its shortest bond (to C)", "isotope": "14N", "quadrupole_coupling_size_MHz": 3.9, "highest_NQR_line_MHz": 2.93}, "H1": {"Vzz_1e21_V_per_m2": 2.69, "asymmetry": 0.09, "isotope": "2H", "quadrupole_coupling_size_MHz": 0.186, "highest_NQR_line_MHz": 0.144}, "H2": {"Vzz_1e21_V_per_m2": 2.65, "asymmetry": 0.05, "isotope": "2H", "quadrupole_coupling_size_MHz": 0.183, "highest_NQR_line_MHz": 0.14}, "H3": {"Vzz_1e21_V_per_m2": 2.65, "asymmetry": 0.05, "isotope": "2H", "quadrupole_coupling_size_MHz": 0.183, "highest_NQR_line_MHz": 0.139}, "H4": {"Vzz_1e21_V_per_m2": 2.71, "asymmetry": 0.07, "isotope": "2H", "quadrupole_coupling_size_MHz": 0.188, "highest_NQR_line_MHz": 0.144}, "H5": {"Vzz_1e21_V_per_m2": 2.66, "asymmetry": 0.06, "isotope": "2H", "quadrupole_coupling_size_MHz": 0.184, "highest_NQR_line_MHz": 0.141}, "H6": {"Vzz_1e21_V_per_m2": 2.66, "asymmetry": 0.08, "isotope": "2H", "quadrupole_coupling_size_MHz": 0.184, "highest_NQR_line_MHz": 0.141}, "H7": {"Vzz_1e21_V_per_m2": 2.69, "asymmetry": 0.05, "isotope": "2H", "quadrupole_coupling_size_MHz": 0.186, "highest_NQR_line_MHz": 0.142}, "H8": {"Vzz_1e21_V_per_m2": 2.69, "asymmetry": 0.06, "isotope": "2H", "quadrupole_coupling_size_MHz": 0.186, "highest_NQR_line_MHz": 0.143}, "H9": {"Vzz_1e21_V_per_m2": 2.67, "asymmetry": 0.06, "isotope": "2H", "quadrupole_coupling_size_MHz": 0.185, "highest_NQR_line_MHz": 0.141}, "H10": {"Vzz_1e21_V_per_m2": 2.69, "asymmetry": 0.06, "isotope": "2H", "quadrupole_coupling_size_MHz": 0.186, "highest_NQR_line_MHz": 0.142}, "H11": {"Vzz_1e21_V_per_m2": 2.7, "asymmetry": 0.07, "isotope": "2H", "quadrupole_coupling_size_MHz": 0.187, "highest_NQR_line_MHz": 0.143}, "H12": {"Vzz_1e21_V_per_m2": 2.68, "asymmetry": 0.05, "isotope": "2H", "quadrupole_coupling_size_MHz": 0.185, "highest_NQR_line_MHz": 0.141}, "Ti": {"Vzz_1e21_V_per_m2": -4.84, "asymmetry": 0.64, "isotope": "49Ti", "quadrupole_coupling_size_MHz": 28.9, "highest_NQR_line_MHz": 5.94}, "C1": {"Vzz_1e21_V_per_m2": 2.83, "asymmetry": 0.28}, "C2": {"Vzz_1e21_V_per_m2": 4.16, "asymmetry": 0.14}, "C3": {"Vzz_1e21_V_per_m2": 2.83, "asymmetry": 0.15}, "C4": {"Vzz_1e21_V_per_m2": 3.61, "asymmetry": 0.25}, "C5": {"Vzz_1e21_V_per_m2": 4.32, "asymmetry": 0.4}, "C6": {"Vzz_1e21_V_per_m2": 4.56, "asymmetry": 0.32}, "C7": {"Vzz_1e21_V_per_m2": 4.56, "asymmetry": 0.2}, "C8": {"Vzz_1e21_V_per_m2": 2.88, "asymmetry": 0.18}, "C9": {"Vzz_1e21_V_per_m2": -1.83, "asymmetry": 0.19}, "C10": {"Vzz_1e21_V_per_m2": 4.35, "asymmetry": 0.42}, "C11": {"Vzz_1e21_V_per_m2": 4.53, "asymmetry": 0.33}, "C12": {"Vzz_1e21_V_per_m2": 3.85, "asymmetry": 0.23}, "O1": {"Vzz_1e21_V_per_m2": 14.9, "asymmetry": 0.56, "isotope": "17O", "quadrupole_coupling_size_MHz": 9.25, "highest_NQR_line_MHz": 2.63}, "O2": {"Vzz_1e21_V_per_m2": 14.0, "asymmetry": 0.37, "isotope": "17O", "quadrupole_coupling_size_MHz": 8.68, "highest_NQR_line_MHz": 2.54}, "O3": {"Vzz_1e21_V_per_m2": 13.8, "asymmetry": 0.18, "isotope": "17O", "quadrupole_coupling_size_MHz": 8.52, "highest_NQR_line_MHz": 2.54}, "O4": {"Vzz_1e21_V_per_m2": 13.5, "asymmetry": 0.22, "isotope": "17O", "quadrupole_coupling_size_MHz": 8.36, "highest_NQR_line_MHz": 2.48}, "F1": {"Vzz_1e21_V_per_m2": 29.0, "asymmetry": 0.12}, "F2": {"Vzz_1e21_V_per_m2": 28.7, "asymmetry": 0.12}, "F3": {"Vzz_1e21_V_per_m2": 29.3, "asymmetry": 0.1}, "F4": {"Vzz_1e21_V_per_m2": 29.0, "asymmetry": 0.12}, "F5": {"Vzz_1e21_V_per_m2": 28.6, "asymmetry": 0.13}}}, "ground_state": {"method": "r²SCAN+rVV10", "program": "dft", "energy_above_hull_meV_per_atom": 385, "magnetic_order": "none"}, "notes_on_the_results": {"notes": ["By Löwdin's projections, N's p orbital along the axis of Vzz holds 1.56 electrons, and the two across it 1.16 each on average. These counts move charge from anions to cations, so they compare only between sites with like neighbours, and to about 0.03 electron. In our tests such counts followed large changes of a gradient, but not always those of about 10%.", "The remaining notes are on the crystal's structure and ground state.", "Its volume ends 5% smaller than in the measured structure from which it began. The calculation leaves out thermal and zero-point expansion."]}, "run_times": {"this_property": ["r²SCAN+rVV10 single point with electric field gradients (70 atoms, 72 k-points): 47 s on 16 vCPUs (Intel Xeon).", "r²SCAN+rVV10 single point (70 atoms, 72 k-points): 91 s on 16 vCPUs (Intel Xeon).", "Together these used 37 vCPU-minutes."]}}